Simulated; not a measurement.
{"formula": "Rb2ZrIBr5", "space_group": "I4mm", "property": "relaxed structure and formation energy", "method": {"name": "r²SCAN+rVV10", "program": "dft"}, "notes": ["A learned potential took the relaxation's first steps, and DFT finished it. No distortion of lower symmetry was looked for, except any that an order of spins or orbitals brings, so the crystal may be unstable against one.", "The values with spin–orbit coupling rest on a further run, with no atom moved. All the others leave it out.", "The hull is built from a list of measured and predicted phases of these elements, in the same method. Most of those were relaxed by a learned potential and then loosely by DFT, which in a few left the potential's cell as it was.", "In our tests the cohesive energies of 22 transition metals missed by 0.4 eV per atom on average, and a compound carries its elements' errors in proportion.", "A label such as Br1 counts that element's sites, in the structure's order.", "Our list of phases has no other structure of this formula, so none was compared.", "The gap of a halide in r²SCAN+rVV10 is typically 25 to 35% too narrow, by our tests.", "With spin–orbit coupling a gap in r²SCAN+rVV10 is usually too narrow, so it needn't be nearer the real one than the gap without."], "structure": {"cell": {"a": 7.556, "c": 10.971}, "sites": [["Rb", "4b", 0, 0.5, 0], ["Zr", "2a", 0, 0, 0.247], ["I", "2a", 0, 0, 0.5095], ["Br", "2a", 0, 0, 0.0074], ["Br", "8c", 0.2452, 0.2452, 0.2531]], "relaxed_in": "r²SCAN+rVV10", "before_relaxation": {"source": "a calculated one from the Alexandria database", "space_group": "I4mm", "cell": {"a": 7.834, "c": 11.286}, "sites": [["Rb", "4b", 0, 0.5, 0], ["Zr", "2a", 0, 0, 0.2485], ["I", "2a", 0, 0, 0.5065], ["Br", "2a", 0, 0, 0.0137], ["Br", "8c", 0.2389, 0.2389, 0.2534]]}}, "values": {"formation_energy_eV_per_atom": -1.777, "energy_above_hull_meV_per_atom": 8, "cohesive_energy_eV_per_atom": 3.61, "band_gap_eV": 2.53, "gap_is_direct": true, "least_direct_gap_eV": 2.53, "density_g_per_cm3": 4.18, "volume_Å3_per_atom": 34.8, "magnetic_order": "none", "formation_energy_with_spin_orbit_eV_per_atom": -1.771, "band_gap_with_spin_orbit_eV": 2.29, "least_direct_gap_with_spin_orbit_eV": 2.29, "dimensions_of_bonding": 3, "is_polar": true, "nearest_neighbours_Å": {"Zr–Br": 2.62, "Zr–I": 2.88, "Rb–Br": 3.78}, "neighbours": {"Rb": "10 Br (2 at 3.78, 4 at 3.80 and 4 at 3.85 Å) and 2 I at 3.78 Å [RbBr₁₀I₂ cuboctahedron]", "Zr": "5 Br (4 at 2.62 and 1 at 2.63 Å) and 1 I at 2.88 Å [ZrBr₅I octahedron]", "I": "1 Zr at 2.88 Å and 4 Rb at 3.78 Å", "Br1": "1 Zr at 2.63 Å and 4 Rb at 3.78 Å", "Br2": "1 Zr at 2.62 Å and 4 Rb (2 at 3.80 and 2 at 3.85 Å)"}, "lowest_mixture_of_other_formulas": [{"formula": "Rb2ZrBr6", "space_group": "Fm-3m", "share_of_atoms": 0.833, "formation_energy_eV_per_atom": -1.861, "structure_is_by_analogy": true}, {"formula": "Rb2ZrI6", "space_group": "P2_1/c", "share_of_atoms": 0.167, "formation_energy_eV_per_atom": -1.404, "structure_is_by_analogy": true}], "energy_above_that_mixture_meV_per_atom": 8}, "notes_on_the_results": {"notes": ["The formation energy is relative to bcc Rb, ω-Zr (lower in r²SCAN+rVV10 than its usual form), solid I₂ and solid Br₂.", "No moments survive from a start with parallel spins.", "The band gap is direct, at Γ. The conduction bands are as low at the zone-boundary point k = (0.5, 0.5, 0), to within 0.01 eV. Here k is in the reciprocal axes of the conventional cell."], "on_the_method": {"known_error": "On compounds with a large volume per atom in our tests, it missed measured formation enthalpies by 0.06 eV per atom and volumes by 1.7% on average. Its competing phases and elements may have used any of our builds. Put on one zero, their energies agreed within 0.13 meV per atom in nine of ten, but about one magnetic run in fifty ended in another state."}}, "run_times": {"relaxation_and_ground_state": ["The learned potential PET-MAD, first guess at the structure, which DFT may not use (9 atoms): 9 s on 4 vCPUs (AMD EPYC).", "r²SCAN+rVV10 single point, 3 runs (9 atoms): from 8 s (3×3×3 k-mesh) to 9 s (5×5×5 k-mesh) on 4 vCPUs (AMD EPYC), summing to 26 s.", "r²SCAN+rVV10 relaxation (9 atoms, 3×3×3 k-mesh, 6 steps): 14 s on 4 vCPUs (AMD EPYC).", "r²SCAN+rVV10 single point with band energies, 2 runs (9 atoms, 3×3×3 k-mesh): 11 s (bands at 42 k-points) and 11 s (bands at 12 k-points) on 4 vCPUs (AMD EPYC).", "r²SCAN+rVV10+SOC single point with band energies, 2 runs (9 atoms, 3×3×3 k-mesh): 5 s (with a search for the band edges over many further k-points) and 10 s (bands at 9 k-points) on 16 vCPUs.", "Together these used 8.7 vCPU-minutes."]}}